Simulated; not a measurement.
{"formula": "PbSe", "space_group": "Fm-3m", "property": "the elastic constants, and the bulk, shear and Young's moduli", "method": {"name": "small strains, starting from the crystal as relaxed in r²SCAN", "program": "VASP 6.6.1", "run_in": "r²SCAN", "as_run": ["VASP strained the relaxed crystal, in r²SCAN."], "in_general": "The cell is strained slightly along each independent direction, its atoms are relaxed, and the elastic constants are read from the stresses, in the ground state's own method and magnetic order. The moduli are Hill's means for a dense polycrystal at 0 K. They say how a perfect crystal gives at first, and nothing of when it yields or breaks. Our DFT code, VASP or ABINIT gives the forces and stresses, and our own scripts fit the constants to them. Outside our DFT code they also relax the atoms, and they correct VASP's stress for its cutoff."}, "notes": ["VASP strained the relaxed crystal, in r²SCAN."], "caution": "Some of these results are doubtful; see the notes after them.", "values": {"bulk_modulus_in_GPa": 52, "shear_modulus_in_GPa": 29, "Young's_modulus_in_GPa": 74}, "structure": {"cell": {"a": 6.175}, "sites": [["Pb", "4a", 0, 0, 0], ["Se", "4b", 0.5, 0.5, 0.5]], "relaxed_in": "r²SCAN", "starting_structure": "a measured one from the Crystallography Open Database"}, "notes_on_the_results": {"notes": ["Elastic constants in GPa (atoms relaxed under strains of about 1%): C₁₁ = 129, C₁₂ = 13.2, C₄₄ = 18.2.", "A polycrystal, by Hill's mean: bulk modulus 51.7 GPa, shear modulus 29.5 GPa, Young's modulus 74.4 GPa, Poisson's ratio 0.26. The crystal is so anisotropic that the mean is only a rough guide, since Reuss's and Voigt's bounds put the shear modulus between 25.0 and 34.0 GPa."]}, "run_times": {"this_calculation": ["The learned potential PET-OMat, finite-difference Hessian to precondition DFT's relaxation, 2 runs (2 atoms): 1 s each on 4 vCPUs (AMD EPYC).", "VASP, r²SCAN relaxation in a fixed cell for the elastic constants, 2 runs (2 atoms, 7×7×7 k-mesh, 1 step): 36 to 38 s each on 4 vCPUs (AMD EPYC).", "Together these used 5.1 vCPU-minutes."]}}